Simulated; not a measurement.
{"formula": "Sc3SbO7", "space_group": "C222_1", "property": "surface energy and band edges", "of": {"face": "(0 0 1)", "terminations": ["2 O, with ScSb at 0.26 Å beneath it as cut", "Sc2O3, with 2 O at 1.52 Å beneath it as cut"]}, "method": {"name": "r²SCAN on a slab, with HSE06 for the band edges that are marked so", "program": "dft", "known_error": "In our tests on ten faces, ionisation energies were on average 0.4 eV off in HSE06 and 0.8 in r²SCAN, and up to 1.1 and 1.7 too low (MgO), and seven faces' affinities 0.3 and 0.4 eV off on average, and up to 0.9 and 1.2; the surface energy is untested."}, "notes": ["The band edges are the crystal's own, and leave out the face's states in the gap, which either side may hold.", "The cut breaks 16.8 Sc–O (2.08 to 2.33 Å) and 2.8 Sb–O (1.95 Å) bonds per nm², for the two new faces together.", "The slab's two sides differ, so its energy and stress are their means, and any pair of numbers is in the order of the terminations.", "The slab is bare and stoichiometric. A learned potential (PET-OMat) chose its cut and starting positions, from which r²SCAN relaxed it, with its middle held. A reconstruction may have been missed.", "The values leave out spin–orbit coupling.", "The remaining notes are on the crystal's structure and ground state.", "The gap in r²SCAN is typically 20 to 30% too narrow, by our tests."], "caution": "Some of these results are doubtful; see the notes after them.", "values": {"mean_surface_energy_J_per_m2": 1.23, "ionisation_energy_eV": [6.72, 5.27], "electron_affinity_eV": [2.65, 1.2], "ionisation_energy_hse06_eV": [7.38, 5.95], "electron_affinity_hse06_eV": [2.16, 0.73], "empty_surface_states_below_conduction_bottom_eV": 1.07, "mean_tensile_surface_stress_averaged_over_directions_N_per_m": 1.2, "outer_atoms_move_out_from_slab_middle_A": [{"O": {"least": -0.16, "greatest": 0.27}}, {"Sc": -0.29, "O": {"least": -0.2, "greatest": 0.12}}]}, "structure": {"cell": {"a": 7.142, "b": 9.998, "c": 7.087}, "sites": [["Sc", "4a", 0.0268, 0, 0], ["Sc", "8c", 0.2326, 0.2635, 0.7546], ["Sb", "4a", 0.5009, 0, 0], ["O", "4b", 0, 0.1282, 0.25], ["O", "4b", 0, 0.5812, 0.25], ["O", "4b", 0, 0.857, 0.25], ["O", "8c", 0.1942, 0.3681, 0.0399], ["O", "8c", 0.2096, 0.3755, 0.4679]], "relaxed_in": "r²SCAN", "starting_structure": "a calculated one from the Alexandria database", "slab": {"atoms": 66, "thickness_A": 21.3, "surface_cell": {"a": 6.14, "b": 6.14, "gamma": 108.9}}}, "ground_state": {"method": "r²SCAN", "program": "dft", "energy_above_hull_meV_per_atom": 58, "magnetic_order": "none"}, "notes_on_the_results": {"notes": ["Relaxing moves O atoms by up to 1.4 Å, so the values are of a face that has rearranged, and may no longer end as it was cut.", "The surface stress isn't converged with thickness: a thinner slab gives 1.7 N/m."]}, "run_times": {"this_property": ["The learned potential PET-OMat, first guess at the structure, which DFT may not use (22 atoms): 8 s on 4 vCPUs (Intel Xeon).", "The learned potential PET-OMat, screening and relaxations of candidate slabs, 4 runs: from 3.0 min (at most 200 atoms, 1 face) to 14 min (at most 128 atoms, 13 faces) on 16 vCPUs, summing to 28 min.", "r²SCAN relaxation in a fixed cell, 6 runs (cell with vacuum): from 30 s (88 atoms, 6 k-points, 5 steps) to 5.6 min (132 atoms, 6 k-points, 11 steps) on 16 vCPUs, summing to 9.8 min.", "r²SCAN single point, 9 runs (cell with vacuum): from 11 s (44 atoms, 16 k-points) to 54 s (66 atoms, 16 k-points) on 16 vCPUs, summing to 5.0 min.", "r²SCAN single point, 5 runs: from 22 s (22 atoms, 4×4×4 k-mesh) to 31 s (44 atoms, 4 k-points, cell with vacuum) on 4 vCPUs (Intel Xeon), summing to 2.2 min.", "r²SCAN single point with band energies, 3 runs (cell with vacuum): from 56 s (66 atoms, 12 k-points, bands at 20 k-points) to 7.0 min (132 atoms, 6 k-points, bands at 14 k-points) on 16 vCPUs, summing to 9.5 min.", "r²SCAN single point with band energies, 2 runs (22 atoms, bands at 1 k-point): 14 s (3×3×3 k-mesh) and 14 s (32 k-points) on 4 vCPUs (Intel Xeon).", "HSE06 single point with band energies (22 atoms, 3×3×3 k-mesh, bands at 3 k-points): 43 s on 16 vCPUs (Intel Xeon).", "HSE06 single point, 3 runs (cell with vacuum): from 61 s (44 atoms, 4 k-points) to 3.5 min (88 atoms, 2 k-points) on 16 vCPUs (Intel Xeon), summing to 5.5 min.", "Together these used 16 vCPU-hours.", "These runs were for 3 cuts of its faces together."]}}